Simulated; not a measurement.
{"formula": "Mg8InAl2", "space_group": "Imm2", "property": "relaxed structure and formation energy", "method": {"name": "r²SCAN", "program": "dft", "known_error": "On alloys and other crystals with few anions or none in our tests, it missed measured formation enthalpies by 0.05 eV per atom and volumes by 1.5% on average. Its competing phases and elements may have used any of our builds. Put on one zero, their energies agreed within 0.13 meV per atom in nine of ten, but about one magnetic run in fifty ended in another state."}, "notes": ["A learned potential took the relaxation's first steps, and DFT finished it. No distortion of lower symmetry was looked for, except any that an order of spins or orbitals brings, so the crystal may be unstable against one.", "The hull is built from a list of measured and predicted phases of these elements, in the same method. Most of those were relaxed by a learned potential and then loosely by DFT, which in a few left the potential's cell as it was.", "The states at the Fermi level are averaged over about 0.1 eV.", "A label such as Mg1 counts that element's sites, in the structure's order.", "The formation energy is relative to hcp Mg, tetragonal In and fcc Al.", "Our list of phases has no other structure of this formula, so none was compared."], "structure": {"cell": {"a": 4.764, "b": 14.191, "c": 7.07}, "sites": [["Mg", "2a", 0, 0, 0], ["Mg", "2b", 0, 0.5, 0.2003], ["Mg", "4d", 0, 0.1628, 0.6854], ["Mg", "4d", 0, 0.2022, 0.1457], ["Mg", "4d", 0, 0.3749, 0.8527], ["In", "2a", 0, 0, 0.4194], ["Al", "4d", 0, 0.3406, 0.4424]], "relaxed_in": "r²SCAN", "before_relaxation": {"source": "a calculated one from the Alexandria database", "space_group": "Imm2", "cell": {"a": 4.83, "b": 14.283, "c": 7.063}, "sites": [["Mg", "2a", 0, 0, 0], ["Mg", "2b", 0, 0.5, 0.2049], ["Mg", "4d", 0, 0.1638, 0.6884], ["Mg", "4d", 0, 0.2025, 0.1472], ["Mg", "4d", 0, 0.3758, 0.8536], ["In", "2a", 0, 0, 0.4233], ["Al", "4d", 0, 0.3412, 0.4447]]}}, "values": {"formation_energy_eV_per_atom": 0.003, "energy_above_hull_meV_per_atom": 52, "cohesive_energy_eV_per_atom": 2.11, "band_gap_eV": 0.0, "states_at_fermi_level_per_eV_per_atom": 0.36, "unenhanced_sommerfeld_coefficient_mJ_per_K2_per_mol_of_atoms": 0.85, "density_g_per_cm3": 2.52, "volume_Å3_per_atom": 21.73, "magnetic_order": "none", "dimensions_of_bonding": 3, "is_polar": true, "nearest_neighbours_Å": {"Mg–Al": 2.84, "Mg–In": 2.97}, "neighbours": {"Mg1": "1 In at 2.97 Å, 6 Mg (2 at 3.05, 2 at 3.19 and 2 at 3.21 Å) and 4 Al at 3.31 Å", "Mg2": "2 Al at 2.84 Å, 8 Mg (2 at 3.03, 2 at 3.19 and 4 at 3.32 Å) and 2 In at 3.10 Å [cuboctahedron]", "Mg3": "1 In at 2.98 Å, 3 Al (2 at 3.00 and 1 at 3.05 Å) and 9 Mg at 3.07 to 3.39 Å", "Mg4": "3 Al (2 at 2.85 and 1 at 2.87 Å), 7 Mg at 3.00 to 3.30 Å and 1 In at 3.46 Å", "Mg5": "1 Al at 2.94 Å, 8 Mg at 3.00 to 3.55 Å and 2 In at 3.01 Å", "In": "11 Mg at 2.97 to 3.46 Å", "Al": "10 Mg at 2.84 to 3.31 Å"}, "lowest_mixture_of_other_formulas": [{"formula": "Mg3Al2", "space_group": "P4_132", "share_of_atoms": 0.455, "formation_energy_eV_per_atom": -0.018, "structure_is_from": "OQMD"}, {"formula": "Mg3In", "space_group": "Pm-3m", "share_of_atoms": 0.364, "formation_energy_eV_per_atom": -0.111, "structure_is_from": "the Materials Project"}, {"formula": "Mg", "share_of_atoms": 0.182}], "energy_above_that_mixture_meV_per_atom": 52}, "notes_on_the_results": {"notes": ["No moments survive from a start with parallel spins."]}, "run_times": {"relaxation_and_ground_state": ["The learned potential PET-MAD, first guess at the structure, which DFT may not use (11 atoms): 8 s on 4 vCPUs (AMD EPYC).", "r²SCAN single point, 3 runs (11 atoms): from 15 s (135 k-points, light settings) to 32 s (135 k-points, spin-polarised, light settings) on 4 vCPUs (Intel Xeon), summing to 76 s.", "r²SCAN single point (11 atoms, 432 k-points): 12 s on 16 vCPUs (Intel Xeon).", "r²SCAN relaxation (11 atoms, 160 k-points, 5 steps): 16 s on 16 vCPUs (Intel Xeon).", "r²SCAN single point with band energies (11 atoms, 192 k-points, bands at 175 k-points): 20 s on 16 vCPUs (Intel Xeon).", "Together these used 18 vCPU-minutes."]}}